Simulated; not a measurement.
{"formula": "Ni8PtGe2", "space_group": "Immm", "property": "orbital make-up of the electronic states", "method": {"name": "r²SCAN, with Löwdin's projections of the states", "program": "our DFT code", "known_error": "In our tests on 61 crystals, our DFT code and VASP agreed within 0.05 eV on a centre and 1 point on a share nine times in ten, but another choice of orbitals often changes a share by 10 to 60% of itself, and typically moves a centre by 0.1 eV, or by 0.3 for an early metal's d and 0.7 for a metal's p."}, "notes": ["Our DFT code projects the states on free atoms' orbitals, made orthogonal by Löwdin's method, and our own script averages over energy, so counts and shares are approximate.", "A shell's centre is the mean energy of the middle 80% of its filled states, over all its element's atoms, and its marks are the means around their 10% and 90% points. Its count includes its share of the bonds, so a formally empty shell has one too.", "Energies are from the Fermi level, and states are counted down to −12 eV, or −17 for Ge 4s and Ge 4p. A shell may have gaps between its marks, so its centre is a mean and needn't be a level. Weight in a distant band can pull a mark far out, and the centre too.", "Densities of states are of both spins, and are converged to about 5%, except beside narrow peaks and in dips. Those at the Fermi level are averaged over about 0.1 eV, so beside a steep edge they take in its tail.", "The rest of the states lies in shells that aren't named, such as most elements' outer s, or in no orbital, as between the atoms. Most metals' empty p shells aren't projected on, so their neighbours' counts and shares take in part of that weight.", "These states are calculated without spin–orbit coupling, which would split Pt 5d."], "caution": "The crystal's structure or ground state is in some doubt; see the notes after the results.", "values": {"filled_shells": {"Ni 3d": {"electrons_per_atom": 8.9, "centre_eV": -1.83, "lower_mark_eV": -3.9, "upper_mark_eV": -0.5}, "Pt 5d": {"electrons_per_atom": 9.0, "centre_eV": -4.07, "lower_mark_eV": -5.6, "upper_mark_eV": -0.8}, "Ge 4s": {"electrons_per_atom": 1.5, "centre_eV": -10.04, "lower_mark_eV": -11.5, "upper_mark_eV": -5.0}, "Ge 4p": {"electrons_per_atom": 3.2, "centre_eV": -4.68, "lower_mark_eV": -6.8, "upper_mark_eV": -2.1}}, "states_at_the_fermi_level_per_eV_per_atom": 0.85, "mean_states_per_eV_per_atom_in_ranges_from_the_fermi_level": {"−1.5 to 0 eV": 2.0, "−0.3 to 0 eV": 1.19, "0 to 0.3 eV": 0.69, "0 to 1.5 eV": 0.48}, "shares_at_the_fermi_level_percent": {"Ni 3d": 77, "Pt 5d": 12, "Ge 4p": 4, "Ge 4s": 1, "the rest": 6}, "states_at_the_fermi_level_per_eV_per_atom_of_its_element": {"Ni 3d": 0.9, "Pt 5d": 1.16, "Ge 4s": 0.058, "Ge 4p": 0.18}}, "structure": {"cell": {"a": 3.658, "b": 6.484, "c": 10.962}, "sites": [["Ni", "4g", 0, 0.2912, 0], ["Ni", "4i", 0, 0, 0.159], ["Ni", "8l", 0, 0.2288, 0.338], ["Pt", "2b", 0, 0.5, 0.5], ["Ge", "4j", 0.5, 0, 0.3176]], "relaxed_in": "r²SCAN", "starting_structure": "a calculated one from the Alexandria database"}, "ground_state": {"method": "r²SCAN", "program": "our DFT code", "energy_above_hull_meV_per_atom": 80, "magnetic_order": "ferromagnetic", "kind_of_order_is_decided_in_this_method": false}, "notes_on_the_results": {"notes": ["Within 1.5 eV of the Fermi level the density of states, per eV and atom and averaged over about 0.1 eV, is highest (2.75) at −1.10 eV. Within 1.5 eV of the Fermi level it is lowest (0.36) at the upper end of that range.", "The remaining notes are on the crystal's structure and ground state.", "The magnetic order is undecided, since the lowest states are too close to rank with confidence. DFT often gives a metal weak moments that the real one lacks, so this one's may not be real.", "The moments vanish in a run with spin–orbit coupling, so the magnetic order that is given may exist only without it."]}, "run_times": {"this_property": ["Our DFT code, r²SCAN single point with density of states (11 atoms, 10×10×10 k-mesh, 19×19×19 k-mesh for the density of states, spin-polarised): 2.6 min on 16 vCPUs (AMD EPYC)."]}}